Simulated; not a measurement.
{"formula": "RbCdVCl6", "space_group": "C2", "property": "relaxed structure and formation energy", "method": {"name": "r²SCAN+U+rVV10 (U = 1 eV on V)", "program": "dft", "known_error": "On oxides and halides with a U in our tests, it missed measured formation enthalpies by 0.03 eV per atom and volumes by 2% on average. Its competing phases and elements may have used any of our builds. Put on one zero, their energies agreed within 0.13 meV per atom in nine of ten, but about one magnetic run in fifty ended in another state."}, "notes": ["A learned potential took the relaxation's first steps, and DFT finished it. No distortion of lower symmetry was looked for, except any that an order of spins or orbitals brings, so the crystal may be unstable against one.", "The hull is built from a list of measured and predicted phases of these elements, in the same method. Most of those were relaxed by a learned potential and then loosely by DFT, which in a few left the potential's cell as it was.", "The energies of the metals with a U, and of O₂, F₂ and Cl₂, each have a shift that is fitted to measured formation enthalpies.", "A label such as Cl1 counts that element's sites, in the structure's order.", "The crystal's structure is within 0.1 Å of space group P312.", "The formation energy is relative to bcc Rb, hcp Cd, V's fitted energy and Cl₂'s fitted energy.", "Our list of phases has no other structure of this formula, so none was compared.", "Its gap is called direct or indirect in the zone of the magnetic cell, which is twice as large as the crystal's primitive cell and folds its bands.", "In our tests on five chlorides and bromides, the gap in r²SCAN with a U was up to 1.5 eV too narrow.", "r²SCAN+U+rVV10 can choose the wrong magnetic order, or give one to a crystal that really has none.", "With a U, an order of the d orbitals can distort a crystal far more than it really does."], "caution": "Some of these results are doubtful; see the notes after them.", "structure": {"cell": {"a": 6.534, "b": 11.366, "c": 7.077, "beta": 90.28}, "sites": [["Rb", "2a", 0, 0, 0], ["Cd", "2b", 0, 0.3337, 0.5], ["V", "2b", 0, 0.6671, 0.5], ["Cl", "4c", 0.1228, 0.5124, 0.7032], ["Cl", "4c", 0.1647, 0.8072, 0.7004], ["Cl", "4c", 0.2015, 0.1771, 0.6971]], "relaxed_in": "r²SCAN+U+rVV10 (U = 1 eV on V)", "before_relaxation": {"source": "a calculated one from the Alexandria database", "space_group": "P312", "cell": {"a": 6.669, "c": 7.236}, "sites": [["Rb", "1a", 0, 0, 0], ["Cd", "1d", "1/3", "2/3", 0.5], ["V", "1f", "2/3", "1/3", 0.5], ["Cl", "6l", 0.3878, 0.03, 0.3058]]}}, "values": {"formation_energy_eV_per_atom": -1.619, "energy_above_hull_meV_per_atom": 34, "band_gap_eV": 1.62, "gap_is_direct": true, "least_direct_gap_eV": 1.62, "density_g_per_cm3": 2.92, "volume_Å3_per_atom": 29.2, "magnetic_order": "antiferromagnetic", "kind_of_order_is_decided_in_this_method": true, "net_moment_μB_per_formula_unit": 0.0, "dimensions_of_bonding": 3, "is_polar": false, "nearest_neighbours_Å": {"V–Cl": 2.39, "Cd–Cl": 2.61, "Rb–Cl": 3.23}, "neighbours": {"Rb": "6 Cl (4 at 3.23 and 2 at 3.24 Å) [RbCl₆ octahedron, angles 81 to 103°]", "Cd": "6 Cl (4 at 2.61 and 2 at 2.63 Å) [CdCl₆ octahedron, angles 78 to 98°]", "V": "6 Cl (2 at 2.39 and 4 at 2.41 Å) [VCl₆ octahedron, angles 86 to 96°]", "Cl1": "1 V at 2.41 Å, 1 Cd at 2.61 Å (V–Cl–Cd 98°) and 1 Rb at 3.23 Å", "Cl2": "1 V at 2.39 Å, 1 Cd at 2.63 Å (V–Cl–Cd 97°) and 1 Rb at 3.24 Å", "Cl3": "1 V at 2.41 Å, 1 Cd at 2.61 Å (V–Cl–Cd 97°) and 1 Rb at 3.23 Å"}, "shortest_distances_of_other_pairs_Å": {"Cd–V": 3.78}, "lowest_mixture_of_other_formulas": [{"formula": "Rb3V2Cl9", "space_group": "P6_3/mmc", "share_of_atoms": 0.518, "formation_energy_eV_per_atom": -1.888, "structure_is_by_analogy": true}, {"formula": "CdCl2", "space_group": "R-3m", "share_of_atoms": 0.333, "formation_energy_eV_per_atom": -1.354, "structure_is_from": "the Materials Project"}, {"formula": "VCl3", "space_group": "P-1", "share_of_atoms": 0.148, "formation_energy_eV_per_atom": -1.498, "structure_is_from": "the Materials Project"}], "energy_above_that_mixture_meV_per_atom": 34}, "notes_on_the_results": {"notes": ["The lowest orders that were compared lie within 1 meV per magnetic atom of each other, so in this method the crystal would order only below about 10 K, if at all, unless other pairs of spins couple more strongly.", "The crystal's relaxation began in space group P312 with 9 atoms in the primitive cell, and didn't keep that symmetry.", "Through its 6 Cl, Cd shares edges with 3 V. Through its 6 Cl, V shares edges with 3 Cd. That count leaves out Rb.", "Occupations of the d shells' natural orbitals, out of 1 for each spin, with U = 1 eV on V: V, majority 0.99 × 2, 0.29, 0.28, 0.13 and minority 0.23 × 2, 0.09, 0.06 × 2.", "The electrons with a U may settle in several states, and this is the lowest that a search found in this cell. The orbitals with a U have less symmetry than the starting structure, and the atoms were free to follow."]}, "run_times": {"relaxation_and_ground_state": ["The learned potential PET-OMat, first guess at the structure, which DFT may not use (9 atoms): 10 s on 4 vCPUs (Intel Xeon).", "r²SCAN+U+rVV10 single point (9 atoms, 4×4×4 k-mesh, spin-polarised): 2.3 min on 4 vCPUs (Intel Xeon).", "r²SCAN+U+rVV10 search for the lowest filling of the orbitals, 3 runs (spin-polarised, light settings): from 92 s (18 atoms, 9 k-points) to 3.9 min (9 atoms, 12 k-points) on 4 vCPUs (Intel Xeon), summing to 7.3 min.", "r²SCAN+U+rVV10 single point, 14 runs: from 18 s (18 atoms, 12 k-points, spin-polarised, light settings) to 1.8 min (9 atoms, 4×4×4 k-mesh, spin-polarised) on 4 vCPUs (Intel Xeon), summing to 10 min.", "r²SCAN+U+rVV10 single point, 6 runs (18 atoms, spin-polarised): from 11 s (20 k-points, light settings) to 46 s (80 k-points) on 16 vCPUs (Intel Xeon), summing to 2.2 min.", "r²SCAN+U+rVV10 relaxation, 5 runs (9 atoms, spin-polarised): from 28 s (144 k-points, 2 steps) to 37 s (4×4×4 k-mesh, 6 steps) on 16 vCPUs (Intel Xeon), summing to 2.6 min.", "r²SCAN+U+rVV10 single point with band energies, 2 runs (18 atoms, 80 k-points, spin-polarised): 37 s (bands at 11 k-points) and 94 s (bands at 67 k-points) on 16 vCPUs (Intel Xeon).", "Together these used 3.2 vCPU-hours."]}}